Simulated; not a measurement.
{"formula": "C9H12ClN3O3Zn", "space_group": "P-1", "property": "spin–orbit splittings at the band edges", "method": {"name": "r²SCAN with spin–orbit coupling", "program": "dft", "known_error": "In our tests on 11 semiconductors with no atom heavier than tellurium, r²SCAN's split-off energies were typically 5% under the measured ones (in Carrier and Wei, arXiv:cond-mat/0403409), while its gaps are usually too narrow, and its spin splittings have had only one test against measurement (Sakano et al., arXiv:1205.3005)."}, "notes": ["The bands, and so the gap, were made self-consistent with spin–orbit coupling, with no atom moved.", "The crystal has an inversion, which with time reversal keeps every level twofold, so no band's spins are split.", "The remaining notes are on the crystal's structure and ground state.", "In a crystal of molecules, the gap in r²SCAN+rVV10 was typically 35 to 45% narrower than by G₀W₀ in our tests."], "structure": {"cell": {"a": 6.765, "b": 8.067, "c": 11.442, "alpha": 72.9, "beta": 79.5, "gamma": 77.1}, "sites": [["N", "2i", 0.0118, 0.1527, 0.3028], ["N", "2i", 0.0643, 0.0806, 0.1177], ["N", "2i", 0.0947, 0.164, 0.3994], ["H", "2i", 0.0889, 0.8983, 0.8861], ["H", "2i", 0.139, 0.7919, 0.7077], ["H", "2i", 0.1623, 0.0254, 0.0544], ["H", "2i", 0.1857, 0.715, 0.5336], ["H", "2i", 0.1768, 0.5118, 0.2001], ["H", "2i", 0.1789, 0.3937, 0.8555], ["H", "2i", 0.2604, 0.5899, 0.3748], ["H", "2i", 0.4077, 0.7337, 0.1179], ["H", "2i", 0.3723, 0.6333, 1.006], ["H", "2i", 0.4413, 0.218, 0.7382], ["H", "2i", 0.4416, 0.9521, 0.8854], ["H", "2i", 0.4005, 0.2833, 1.0094], ["Zn", "2i", 0.4071, 0.1015, 0.3773], ["C", "2i", 0.0247, 0.7631, 0.5205], ["C", "2i", 0.0398, 0.2655, 0.5835], ["C", "2i", 0.0607, 0.5906, 0.2498], ["C", "2i", 0.1075, 0.6353, 0.3478], ["C", "2i", 0.1379, 0.3559, 0.781], ["C", "2i", 0.1413, 0.0861, 0.2152], ["C", "2i", 0.2412, 0.2063, 0.6179], ["C", "2i", 0.2861, 0.257, 0.7158], ["C", "2i", 0.4351, 0.7382, 0.0202], ["O", "2i", 0.3285, 0.0346, 0.2279], ["O", "2i", 0.3388, 0.9063, 0.9512], ["O", "2i", 0.3836, 0.1065, 0.5591], ["Cl", "2i", 0.4425, 0.6672, 0.7319]], "relaxed_in": "r²SCAN+rVV10", "starting_structure": "a measured one from the Crystallography Open Database"}, "values": {"r²SCAN_gap_without_the_coupling_eV": 2.47, "r²SCAN_gap_with_the_coupling_eV": 2.47, "valence_top_at": "Γ", "conduction_bottom_at": "Γ", "valence_spin_splitting_meV": 0, "valence_spin_splitting_coefficient_α_eV_Å": 0, "conduction_spin_splitting_meV": 0, "conduction_spin_splitting_coefficient_α_eV_Å": 0}, "ground_state": {"method": "r²SCAN+rVV10", "program": "dft", "energy_above_hull_meV_per_atom": 196, "magnetic_order": "none"}, "notes_on_the_results": {"notes": ["Without the coupling, neither edge is a threefold level that lies clear of the other bands, so no split-off energy is given.", "The remaining notes are on the crystal's structure and ground state.", "Its volume ends 9% smaller than in the measured structure from which it began. The calculation leaves out thermal and zero-point expansion."]}, "run_times": {"this_property": ["r²SCAN single point, 2 runs (58 atoms): 9 s (18 k-points) and 20 s (72 k-points) on 16 vCPUs (AMD EPYC).", "r²SCAN single point with band energies, 2 runs (58 atoms, 18 k-points): 10 s (bands at 15 k-points) and 22 s (bands at 94 k-points) on 16 vCPUs (AMD EPYC).", "r²SCAN+SOC single point with band energies (58 atoms, 18 k-points, with a search for the band edges over many further k-points): 22 s on 16 vCPUs (AMD EPYC).", "Together these used 22 vCPU-minutes."]}}